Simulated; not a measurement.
{"formula": "CaMn4Ga8", "space_group": "I4/mmm", "property": "relaxed structure and formation energy", "method": {"name": "r²SCAN", "program": "dft", "known_error": "On magnetic metals in our tests, it missed measured formation enthalpies by 0.08 eV per atom and volumes by 2% on average. Its competing phases and elements may have used any of our builds. Put on one zero, their energies agreed within 0.13 meV per atom in nine of ten, but about one magnetic run in fifty ended in another state."}, "notes": ["A learned potential took the relaxation's first steps, and DFT finished it. No distortion of lower symmetry was looked for, except any that an order of spins or orbitals brings, so the crystal may be unstable against one.", "The hull is built from a list of measured and predicted phases of these elements, in the same method. Most of those were relaxed by a learned potential and then loosely by DFT, which in a few left the potential's cell as it was.", "In our tests the cohesive energies of 22 transition metals missed by 0.4 eV per atom on average, and a compound carries its elements' errors in proportion.", "The states at the Fermi level are averaged over about 0.1 eV.", "A label such as Ga1 counts that element's sites, in the structure's order.", "Our list of phases has no other structure of this formula, so none was compared.", "r²SCAN can give a metal moments that are too large, or that the real one lacks, and can choose the wrong order."], "caution": "Some of these results are doubtful; see the notes after them.", "values": {"formation_energy_eV_per_atom": -0.255, "energy_above_hull_meV_per_atom": 52, "cohesive_energy_eV_per_atom": 3.16, "band_gap_eV": 0.0, "states_at_fermi_level_per_eV_per_atom": 0.42, "unenhanced_sommerfeld_coefficient_mJ_per_K2_per_mol_of_atoms": 0.98, "density_g_per_cm3": 6.44, "volume_Å3_per_atom": 16.21, "magnetic_order": "antiferromagnetic", "kind_of_order_is_decided_in_this_method": true, "net_moment_μB_per_formula_unit": 0.0, "dimensions_of_bonding": 3, "is_polar": false, "nearest_neighbours_Å": {"Mn–Ga": 2.59, "Ca–Ga": 3.01}, "neighbours": {"Ca": "12 Ga (4 at 3.01 and 8 at 3.39 Å) and 8 Mn at 3.41 Å", "Mn": "8 Ga (4 at 2.59 and 4 at 2.71 Å), 2 Mn at 2.67 Å and 2 Ca at 3.41 Å [icosahedron]", "Ga1": "4 Mn at 2.71 Å, 5 Ga (2 at 2.75, 2 at 2.82 and 1 at 2.88 Å) and 1 Ca at 3.01 Å", "Ga2": "4 Mn at 2.59 Å, 6 Ga (2 at 2.75, 2 at 2.82 and 2 at 2.97 Å) and 2 Ca at 3.39 Å [distorted icosahedron]"}, "lowest_mixture_of_other_formulas": [{"formula": "MnGa", "space_group": "P4/mmm", "share_of_atoms": 0.615, "formation_energy_eV_per_atom": -0.236, "structure_is_from": "the Materials Project"}, {"formula": "CaGa4", "space_group": "I4/mmm", "share_of_atoms": 0.385, "formation_energy_eV_per_atom": -0.422, "structure_is_from": "the Materials Project"}], "energy_above_that_mixture_meV_per_atom": 52}, "structure": {"cell": {"a": 8.889, "c": 5.336}, "sites": [["Ca", "2a", 0, 0, 0], ["Mn", "8f", 0.25, 0.25, 0.25], ["Ga", "8i", 0.3382, 0, 0], ["Ga", "8j", 0.2641, 0.5, 0]], "relaxed_in": "r²SCAN", "before_relaxation": {"source": "a calculated one from the Alexandria database", "space_group": "I4/mmm", "cell": {"a": 8.834, "c": 5.22}, "sites": [["Ca", "2a", 0, 0, 0], ["Mn", "8f", 0.25, 0.25, 0.25], ["Ga", "8i", 0.3293, 0, 0], ["Ga", "8j", 0.2673, 0.5, 0]]}}, "notes_on_the_results": {"notes": ["The formation energy is relative to fcc Ca, antiferromagnetic δ-Mn (lower in r²SCAN than its usual form) and α-Ga.", "The relaxed crystal is itself among the listed phases, one built by analogy.", "A non-collinear magnetic order, of which none was calculated, is likely to be lower.", "In its magnetic order, a distortion strains the crystal by up to 0.2% and shifts atoms by up to 0.05 Å, which is averaged out in the structure that is given."]}, "run_times": {"relaxation_and_ground_state": ["The learned potential PET-OMat, first guess at the structure, which DFT may not use (13 atoms): 10 s on 4 vCPUs (AMD EPYC).", "r²SCAN single point, 2 runs (13 atoms, spin-polarised): 13 s (45 k-points) and 23 s (256 k-points, light settings) on 4 vCPUs (AMD EPYC).", "r²SCAN single point, 12 runs (spin-polarised): from 9 s (13 atoms, 256 k-points, light settings) to 74 s (26 atoms, 243 k-points) on 16 vCPUs (AMD EPYC), summing to 5.2 min.", "r²SCAN relaxation, 4 runs (spin-polarised): from 18 s (13 atoms, 180 k-points, 7 steps) to 78 s (26 atoms, 120 k-points, 5 steps) on 16 vCPUs (AMD EPYC), summing to 2.4 min.", "r²SCAN single point with band energies (26 atoms, 243 k-points, bands at 155 k-points, spin-polarised): 3.4 min on 16 vCPUs (AMD EPYC).", "Together these used 3.0 vCPU-hours."]}}